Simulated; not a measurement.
{"formula": "CaB3O3(OH)5·4H2O", "space_group": "P2_1/c", "property": "the elastic constants, and the bulk, shear and Young's moduli, in HSE06+D3", "method": {"name": "small strains in HSE06, starting from the crystal as relaxed in HSE06+D3", "program": "dft", "run_in": "HSE06+D3", "in_general": "The crystal is relaxed in HSE06, with D3 dispersion if its ground state is in HSE06+D3 or has layers, chains or molecules, and strained slightly along each independent direction, in its magnetic order. Each cell's atoms are relaxed on a coarse k-mesh, and r²SCAN's change of stress on a fine one corrects for that, except in magnetic, correlated or nearly gapless insulators. The moduli are Hill's means at 0 K. The DFT code relaxes the crystal and each strained cell's atoms, and gives the stresses. Our own scripts combine them and fit the constants."}, "values": {"bulk_modulus_in_HSE06+D3_in_GPa": null, "shear_modulus_in_HSE06+D3_in_GPa": null, "Young's_modulus_in_HSE06+D3_in_GPa": null}, "structure": {"cell": {"a": 8.302, "b": 11.978, "c": 10.525, "beta": 114.55}, "sites": [["Ca", "4e", 0.1557, 0.1328, 0.0336], ["H", "4e", 0.0189, 0.7052, 0.7854], ["H", "4e", 0.1882, 0.7382, 0.0183], ["H", "4e", 0.2258, -0.0301, 0.4526], ["H", "4e", 0.1733, 0.1181, 0.5912], ["H", "4e", 0.3011, 0.0904, 0.3255], ["H", "4e", 0.3336, 0.598, 0.6419], ["H", "4e", 0.3349, 0.6078, 0.8318], ["H", "4e", 0.3581, 0.1618, 0.6047], ["H", "4e", 0.3885, 0.0982, 0.8909], ["H", "4e", 0.3527, 0.7335, 0.8082], ["H", "4e", 0.3567, 0.2165, 0.3387], ["H", "4e", 0.4286, 0.6202, 0.1678], ["H", "4e", 0.4866, 0.6468, 0.4711], ["B", "4e", 0.0176, 0.5358, 0.7588], ["B", "4e", 0.1772, 0.6038, 0.4305], ["B", "4e", 0.2218, 0.5713, 0.2127], ["O", "4e", -0.012, 0.6513, 0.7105], ["O", "4e", 0.0245, 0.5318, 0.3652], ["O", "4e", 0.0948, 0.0076, 0.668], ["O", "4e", 0.1054, 0.7103, 0.4534], ["O", "4e", 0.2047, 0.5178, 0.8559], ["O", "4e", 0.2311, 0.1765, 0.5612], ["O", "4e", 0.2725, 0.6236, 0.3387], ["O", "4e", 0.3032, 0.597, 0.1256], ["O", "4e", 0.2995, 0.5509, 0.5594], ["O", "4e", 0.3542, 0.1485, 0.2871], ["O", "4e", 0.396, 0.1583, 0.9535], ["O", "4e", 0.4075, 0.6623, 0.807]], "relaxed_in": "HSE06+D3", "starting_structure": "one from the Crystallography Open Database (Clark, Acta Crystallographica, 1959, doi:10.1107/S0365110X59000457), to which we added H by geometry"}, "notes_on_the_results": {"notes": ["There are no elastic constants in HSE06+D3. The strained cells are first relaxed in r²SCAN+rVV10, from HSE06+D3's structure. There a strain of about 1% moves atoms by up to 0.97 Å, too far for the stresses to be taken as linear in it. So in that functional, and at that lattice, the crystal is very soft along that motion, or unstable. Atoms of the site H13 move furthest, one of them roughly along [012], under the strain ε₂ = +1%, ε₄ = −1.5% (x along a and y in the plane of a and b)."]}, "run_times": {"this_calculation": ["r²SCAN+rVV10 relaxation in a fixed cell for the elastic constants, 9 runs (116 atoms, 20 k-points): from 48 s (7 steps) to 5.5 min (13 steps) on 16 vCPUs, summing to 22 min."]}}